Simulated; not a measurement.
{"formula": "Mn(BF4)2", "space_group": "C2/m", "property": "orbital make-up of the electronic states", "method": {"name": "r²SCAN+U+rVV10 (U = 1.7 eV on Mn), with Löwdin's projections of the states", "program": "our DFT code", "known_error": "In our tests on eleven compounds of Cr to Ni, VASP's U, which acts on other orbitals than our DFT code's, gave the d states 1 to 9 points more of the valence edge, in one made the lowest empty state another band's, and moved the d states' centre up by up to 0.4 eV and the anion's p down by up to 0.6 in the five where those were compared, while another choice of orbitals often changes a share by 10 to 60% of itself."}, "notes": ["Our DFT code projects the states on free atoms' orbitals, made orthogonal by Löwdin's method, and our own script averages over energy, so counts and shares are approximate.", "A shell's centre is the mean energy of the middle 80% of its filled states, over all its element's atoms, and its marks are the means around their 10% and 90% points. Its count includes its share of the bonds, so a formally empty shell has one too.", "What a shell has below the lowest energy that is counted, as in the 2s bands of N, O and F, is left out, so its count can be short.", "Energies are from the valence-band top, and states are counted down to −12 eV. A shell may have gaps between its marks, so its centre is a mean and needn't be a level. Weight in a distant band can pull a mark far out, and the centre too.", "The U lowers the filled states of the shell that it acts on and raises the empty ones, so these figures depend on its size.", "The shares of the highest filled and the lowest empty state are means over any states that are degenerate with them. Those within 0.3 eV can differ, since a flatter band nearby can outweigh that state.", "The rest of the states lies in shells that aren't named, such as most elements' outer s, or in no orbital, as between the atoms. Most metals' empty p shells aren't projected on, so their neighbours' counts and shares take in part of that weight.", "The remaining notes are on the crystal's structure and ground state.", "In our tests on five chlorides and bromides, the gap in r²SCAN with a U was up to 1.5 eV too narrow. We have tested no fluoride, whose gap may be several eV too narrow.", "r²SCAN+U+rVV10 can choose the wrong magnetic order, or give one to a crystal that really has none."], "caution": "The crystal's structure or ground state is in some doubt; see the notes after the results.", "values": {"filled_shells": {"Mn 3d": {"electrons_per_atom": 5.1, "centre_eV": -1.36, "lower_mark_eV": -4.1, "upper_mark_eV": -0.1}, "B 2p": {"electrons_per_atom": 0.8, "centre_eV": -6.03, "lower_mark_eV": -6.6, "upper_mark_eV": -4.6}, "F 2p": {"electrons_per_atom": 5.5, "centre_eV": -3.78, "lower_mark_eV": -6.8, "upper_mark_eV": -1.9}}, "shares_within_0.3_eV_of_the_valence_band_top_percent": {"Mn 3d": 68, "F 2p": 30, "the rest": 2}, "shares_within_0.3_eV_of_the_conduction_band_bottom_percent": {"Mn 3d": 96, "F 2p": 1, "the rest": 3}, "shares_of_the_highest_filled_state_percent": {"Mn 3d": 70, "F 2p": 28, "the rest": 2}, "shares_of_the_lowest_empty_state_percent": {"Mn 3d": 85, "F 2p": 1, "the rest": 14}, "other_spins_edge_below_the_valence_band_top_eV": 1.72, "other_spins_edge_above_the_conduction_band_bottom_eV": 0.16, "top_and_bottom_have_opposite_spins": true}, "structure": {"cell": {"a": 9.282, "b": 5.396, "c": 5.049, "beta": 105.56}, "sites": [["Mn", "2a", 0, 0, 0], ["B", "4i", 0.2008, 0, 0.6792], ["F", "4i", 0.1595, 0, 0.3875], ["F", "4i", 0.3523, 0, 0.7765], ["F", "8j", 0.1328, 0.206, 0.7723]], "relaxed_in": "r²SCAN+U+rVV10 (U = 1.7 eV on Mn)", "starting_structure": "a calculated one from the Alexandria database"}, "ground_state": {"method": "r²SCAN+U+rVV10", "program": "our DFT code", "energy_above_hull_meV_per_atom": 52, "magnetic_order": "ferromagnetic", "kind_of_order_is_decided_in_this_method": false}, "notes_on_the_results": {"notes": ["The remaining notes are on the crystal's structure and ground state.", "The crystal lies 52 meV per atom above another structure of this formula, a measured one (COD 4331423) in space group Pnma.", "The magnetic order is undecided, since the lowest states are too close to rank with confidence.", "The gap depends on the order: in r²SCAN+U+rVV10 and on the same k-points, another state, with opposed spins and no net moment, has a gap that is 0.10 eV wider."]}, "run_times": {"this_property": ["Our DFT code, r²SCAN+U+rVV10 single point with density of states (11 atoms, 180 k-points, 12×12×12 k-mesh for the density of states, spin-polarised): 28 s on 16 vCPUs (AMD EPYC)."]}}